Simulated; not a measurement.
{"formula": "N", "space_group": "P4_2/mnm", "property": "phonon-limited carrier mobility", "of": {"carriers": "electrons"}, "method": {"name": "An attempt at the iterated Boltzmann equation with all phonons and electron–phonon matrix elements in PBEsol at the structure given, dipoles and quadrupoles included, on bands that our own script fitted to HSE06's, without spin–orbit coupling", "program": "ABINIT 10.8.3, and our DFT code for HSE06's bands", "known_error": "In our tests it found imaginary phonons in several crystals that exist at 300 K, among them halides of silver and thallium, and cubic perovskites."}, "notes": ["The remaining notes are on the crystal's structure and ground state.", "In a crystal of molecules, the gap in r²SCAN+rVV10 was typically 35 to 45% narrower than by G₀W₀ in our tests."], "caution": "Some of these results are doubtful; see the notes after them.", "structure": {"cell": {"a": 3.963, "c": 5.131}, "sites": [["N", "4f", 0.0975, 0.0975, 0]], "relaxed_in": "r²SCAN+rVV10", "starting_structure": "a calculated one from the Materials Project"}, "values": {"drift_mobility_300K_cm2_per_V_s": null}, "ground_state": {"method": "r²SCAN+rVV10", "program": "our DFT code", "energy_above_hull_meV_per_atom": 0, "magnetic_order": "none"}, "notes_on_the_results": {"notes": ["No value is given, since the crystal has imaginary phonons in PBEsol at this structure, which wasn't relaxed in PBEsol. The crystal may distort, or be held by its atoms' own motion, or PBEsol may be wrong at this structure.", "The run's numbers follow all the same, and may be far off. Its mobility at 300 K came out at 79 cm²/(V s) as a mean over directions, with 99 in the basal plane and 38 along c. The imaginary phonons, which reach about 27i meV, are left out of the scattering. Real phonons near zero energy scatter too strongly, since nothing here stiffens them as the atoms' own motion would at 300 K.", "The electrons lie in one valley at Γ.", "Averaged over the electrons at 300 K, their conductivity mass is 1.21 mₑ as a mean over directions and their density-of-states mass 1.28 mₑ. The mobility and that conductivity mass imply that they lose their momentum every 54 fs.", "With PBEsol's gap widened by 2.36 eV to HSE06's, the electronic permittivity is 1.6 as a mean over directions. The highest phonon has 301 meV.", "With a third as many wavevectors for the carriers, the mobility is 3% higher.", "In a crystal of separate molecules the electrons often hop rather than move in bands, which this calculation leaves out.", "A crystal of separate atoms or molecules may melt or evaporate below 300 K, and the calculation holds this one at its static structure all the same."]}, "run_times": {"this_property": ["ABINIT, PBEsol search for band valleys with its ground state (4 atoms): 62 s on 32 vCPUs (Intel Xeon).", "ABINIT, PBEsol DFPT electron–phonon coupling with its ground state and iterative Boltzmann mobilities, completed despite an imaginary phonon (4 atoms, 48-point q-mesh, k-meshes up to 28×28×14 near the band edge): 8.6 min on 60 vCPUs (AMD EPYC)."]}}